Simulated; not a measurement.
{"formula": "Cs3ReO5", "space_group": "Cmcm", "property": "elastic stiffness", "method": {"name": "r²SCAN, from the stresses under strains of about 1% with the atoms relaxed, at 0 K", "program": "dft", "known_error": "In our tests of r²SCAN on semiconductors and insulators without moments, the bulk modulus was typically 6% from the measured one (167 crystals), and the shear modulus 4%, mostly too high (57)."}, "notes": ["The constants are the independent ones, in Voigt's notation, with x along a and y in the plane of a and b.", "The first three moduli are a polycrystal's, as Hill's means of Reuss's and Voigt's bounds, and they give the sound speeds and the Debye temperature. The hydrostatic bulk modulus is a single crystal's, in the limit of zero pressure. The minimum conductivity is Cahill's estimate of what vibrations alone would carry in the same solid fully disordered, at high temperature, and isn't the crystal's.", "An elastically stable crystal can still have unstable vibrations.", "The values leave out spin–orbit coupling.", "The remaining notes are on the crystal's structure and ground state.", "The gap in r²SCAN is typically 20 to 30% too narrow, by our tests."], "structure": {"cell": {"a": 9.739, "b": 8.764, "c": 9.137}, "sites": [["Cs", "4c", 0, 0.1986, 0.25], ["Cs", "8e", 0.2684, 0, 0], ["Re", "4c", 0, 0.7442, 0.25], ["O", "4c", 0, 0.5395, 0.25], ["O", "8f", 0, 0.1587, 0.5772], ["O", "8g", 0.1901, 0.7498, 0.25]], "relaxed_in": "r²SCAN", "starting_structure": "a calculated one from the Materials Cloud three-dimensional crystals database, as copied in the data set Massive Atomic Diversity"}, "values": {"bulk_modulus_GPa": 32.0, "shear_modulus_GPa": 14.7, "young_modulus_GPa": 38.2, "poisson_ratio": 0.3, "elastically_stable": true, "elastic_constants_GPa": {"C11": 59.3, "C12": 17.1, "C13": 26.4, "C22": 41.0, "C23": 25.1, "C33": 57.8, "C44": 11.8, "C55": 18.0, "C66": 15.4}, "density_g_per_cm3": 5.66, "hydrostatic_bulk_modulus_GPa": 31.2, "bulk_modulus_bounds_GPa": [31.2, 32.8], "shear_modulus_bounds_GPa": [14.3, 15.0], "universal_anisotropy_index": 0.28, "bulk_over_shear_modulus": 2.18, "young_moduli_along_x_y_z_GPa": [46.2, 29.4, 37.6], "linear_compressibilities_along_x_y_z_per_TPa": [9.47, 17.0, 5.58], "longitudinal_sound_speed_km_per_s": 3.02, "transverse_sound_speed_km_per_s": 1.61, "mean_sound_speed_km_per_s": 1.8, "debye_temperature_K": 192, "minimum_lattice_thermal_conductivity_W_per_m_K": 0.45}, "ground_state": {"method": "r²SCAN", "program": "dft", "energy_above_hull_meV_per_atom": 0, "magnetic_order": "none"}, "run_times": {"this_property": ["r²SCAN relaxation in a fixed cell for the elastic constants, 7 runs (18 atoms, 60 k-points): from 12 s (2 steps) to 25 s (6 steps) on 16 vCPUs, summing to 2.5 min."]}}